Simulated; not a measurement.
{"formula": "HfGe2", "space_group": "Cmcm", "property": "surface energy and work function", "of": {"face": "(0 2 1)", "termination": "Ge, with Ge at 0.40 Å and Hf at 1.11 Å beneath it as cut"}, "method": {"name": "r²SCAN on a slab", "program": "dft", "known_error": "In our r²SCAN tests, work functions were 0.2 eV too low on average and up to 0.7 (37 faces of 16 crystals), and five elements' mean surface energies within 21% of measurement; compounds' are untested."}, "notes": ["The surface stress is rough: in our test on one face of a metal, it went from 0.8 to 1.9 N/m with the mesh and the thickness.", "The cut breaks 18.8 Hf–Ge (2.76 to 2.86 Å), 9.4 Ge–Ge (2.58 to 2.66 Å) and 3.1 Hf–Hf (3.71 Å) bonds per nm², for the two new faces together.", "The slab is bare and stoichiometric. A learned potential (PET-OMat) chose its cut and starting positions, from which r²SCAN relaxed it. A reconstruction may have been missed, and no other thickness was tried.", "The values leave out spin–orbit coupling."], "values": {"surface_energy_J_per_m2": 1.04, "work_function_eV": 4.65, "tensile_surface_stress_averaged_over_directions_N_per_m": 2.9, "outer_atoms_move_out_from_slab_middle_A": {"Ge": -0.05}}, "structure": {"cell": {"a": 3.788, "b": 15.047, "c": 3.746}, "sites": [["Hf", "4c", 0, 0.1065, 0.25], ["Ge", "4c", 0, 0.4409, 0.25], ["Ge", "4c", 0, 0.7498, 0.25]], "relaxed_in": "r²SCAN", "starting_structure": "a measured one from the Crystallography Open Database", "slab": {"atoms": 30, "thickness_A": 16.8, "surface_cell": {"a": 3.79, "b": 8.62, "gamma": 77.3}}}, "ground_state": {"method": "r²SCAN", "program": "dft", "energy_above_hull_meV_per_atom": 0, "magnetic_order": "none"}, "run_times": {"this_property": ["The learned potential PET-OMat, first guess at the structure, which DFT may not use (6 atoms): 15 s on 4 vCPUs (Intel Xeon).", "The learned potential PET-OMat, screening and relaxations of candidate slabs, 3 runs (at most 112 atoms): from 24 s (1 face) to 1.8 min (13 faces) on 16 vCPUs (AMD EPYC), summing to 2.8 min.", "r²SCAN relaxation in a fixed cell, 4 runs (cell with vacuum): from 26 s (12 atoms, 100 k-points, 3 steps) to 15 min (48 atoms, 30 k-points, 5 steps) on 16 vCPUs (AMD EPYC), summing to 22 min.", "r²SCAN single point, 8 runs: from 14 s (12 atoms, 225 k-points, cell with vacuum) to 5.3 min (48 atoms, 60 k-points, cell with vacuum) on 16 vCPUs, summing to 10 min.", "Together these used 9.4 vCPU-hours.", "These runs were for 4 cuts of its faces together."]}}